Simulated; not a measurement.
{"series": "Capture at the levels of Sc_Hf in Hf₀.₅Zr₀.₅O₂ in hafnia's polar orthorhombic form, with Hf and Zr in alternate (001) planes", "what_changes": "the charge", "about": "These values are gathered from the members' own records, and the series may have further members that aren't given here. A pair of members is compared in the methods that have both. The methods disagree on it if two put it in opposite orders, each by more than any stated margin, and it's otherwise too close to tell if one is within that margin. Signs are counted likewise. A percentage is null where the mean size is within the margin. Agreement between methods doesn't show that they're right.", "quantities": [{"quantity": "the level above the valence band, in eV", "methods_and_checks": ["DFT, in supercells of 120 to 224 sites, with the screened hybrid HSE06, r²SCAN with 1/ε∞ of exact exchange (DD-r²SCAN), the middle-range hybrid HISS and plain r²SCAN. Each has its own band edges and its own curves, along the line between the two charges' minima. A small v is a vacancy. HSE06's levels passed their lab check, missing 55 measured ones, mostly in Si, Ge and GaN, by 0.13 eV on average (10% of the gap), while HISS's and r²SCAN's failed it. HSE06's differences within a host missed by 0.14 eV, nearly their own mean size, its only three in oxides were about 0.4 eV too shallow, and no gate oxide or silicon nitride was checked."], "members": [{"member": "(+1/0)", "note": "Its own record has further notes. It's outside the gap in r²SCAN. The search for starts, in HSE06 or r²SCAN, met a state well under its own lowest Sc_Hf(+1), at this charge or another, in which the host had rearranged further or another defect had formed. That state wasn't taken as a start. The search for starts, in HSE06 or r²SCAN, met a state well under its own lowest Sc_Hf(0), at this charge or another, in which the host had rearranged further or another defect had formed. That state wasn't taken as a start.", "HSE06": 0.51, "DD-r²SCAN": 0.91, "HISS": 1.03, "r²SCAN": -0.12}, {"member": "(0/-1)", "note": "Its own record has further notes. The search for starts, in HSE06 or r²SCAN, met a state well under its own lowest Sc_Hf(0), at this charge or another, in which the host had rearranged further or another defect had formed. That state wasn't taken as a start.", "HSE06": 0.73, "DD-r²SCAN": 1.14, "HISS": 1.27, "r²SCAN": 0.1}], "agreement": {"margin": 0.03, "all methods": {"on_each_pair's_order": {"disagree": 0}}, "DD-r²SCAN against HSE06": {"on_each_member's_sign": {"agree": 2, "disagree": 0}, "on_each_pair's_order": {"disagree": 0}, "mean_difference": 0.405, "mean_absolute_difference_as_percent_of_the_mean_size": 65.3, "mean_absolute_difference_in_changes_between_members_as_percent_of_their_mean_size": 4.5}, "HISS against HSE06": {"on_each_member's_sign": {"agree": 2, "disagree": 0}, "on_each_pair's_order": {"disagree": 0}, "mean_difference": 0.53, "mean_absolute_difference_as_percent_of_the_mean_size": 85.5, "mean_absolute_difference_in_changes_between_members_as_percent_of_their_mean_size": 9.1}, "r²SCAN against HSE06": {"on_each_pair's_order": {"disagree": 0}, "mean_difference": -0.63, "mean_absolute_difference_as_percent_of_the_mean_size": 101.6, "mean_absolute_difference_in_changes_between_members_as_percent_of_their_mean_size": 0.0}}}, {"quantity": "the mean of the two charges' relaxation energies, in eV", "methods_and_checks": ["DFT, in supercells of 120 to 224 sites, with the screened hybrid HSE06, r²SCAN with 1/ε∞ of exact exchange (DD-r²SCAN), the middle-range hybrid HISS and plain r²SCAN. Each has its own band edges and its own curves, along the line between the two charges' minima. A small v is a vacancy. These missed their lab check: 20 in HSE06, mostly in GaN, were too large by 0.17 eV on average (53% of their mean), as an offset and not a factor, though changes within a host were good to 28%."], "members": [{"member": "(+1/0)", "note": "Its own record has further notes. HSE06's, DD-r²SCAN's and r²SCAN's rest on an extended curve.", "HSE06": 1.15, "DD-r²SCAN": 1.26, "HISS": 1.39}, {"member": "(0/-1)", "note": "Its own record has further notes. HSE06's, DD-r²SCAN's and r²SCAN's rest on an extended curve.", "HSE06": 1.17, "DD-r²SCAN": 1.28, "HISS": 1.41}]}, {"quantity": "the classical barrier to capturing a hole, in eV, where the level is in the gap and the curves give one under 2.5", "methods_and_checks": ["DFT, in supercells of 120 to 224 sites, with the screened hybrid HSE06, r²SCAN with 1/ε∞ of exact exchange (DD-r²SCAN), the middle-range hybrid HISS and plain r²SCAN. Each has its own band edges and its own curves, along the line between the two charges' minima. A small v is a vacancy. These missed their lab check: half of 16 in HSE06 were 0.12 to 2.3 eV where the measured activation energy is under 0.09, so a high one doesn't show that the real capture is slow."], "members": [{"member": "(+1/0)", "note": "Its own record has further notes. HSE06's and DD-r²SCAN's rest on an extended curve.", "HSE06": 0.08, "DD-r²SCAN": 0.02, "HISS": 0.02}, {"member": "(0/-1)", "note": "Its own record has further notes. HSE06's, DD-r²SCAN's and r²SCAN's rest on an extended curve.", "HSE06": 0.03, "DD-r²SCAN": 0.0, "HISS": 0.0}]}]}